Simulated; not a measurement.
{"formula": "Sr2Ru3B5", "space_group": "C2", "property": "optical response and colour of a metal", "method": {"name": "r²SCAN", "program": "dft", "known_error": "In our tests on 21 metals, its reflectance near 633 nm missed the measured one by 4 percentage points in the median, but by 19 to 28 in copper, TiN and AuAl₂, and in an earlier test by 38 in VN."}, "notes": ["The spectrum is that of independent particles, without local fields or spin–orbit coupling. The free electrons' damping isn't calculated, but taken as 0.1 eV. The transitions between bands are smeared by 0.1 eV, and their lifetimes, which would smooth peaks and dips, are left out.", "A reflectance is a flat surface's at normal incidence, and the colour is that of its mirror reflection in daylight. They and ε are means over polarisations. The film is free-standing and has that mean ε, and the sunlight is AM1.5G. The sphere is far smaller than the wavelength, and a value for a range is a mean over photon energy.", "The lowest plasmon is taken as the first energy at which ε₁ rises through zero with an ε₂ under 2, or under 5 if that zero is sharp. The strongest peak of energy loss can lie far higher. Over 8 eV ε₁ often grazes zero, so the plasmon can be many eV wide, and another zero could have counted. Its energy hasn't been tested against measurement."], "structure": {"cell": {"a": 10.722, "b": 4.093, "c": 7.937, "beta": 123.76}, "sites": [["Sr", "4c", 0.1655, 0, 0.7704], ["Ru", "2a", 0, 0.227, 0], ["Ru", "4c", 0.1351, 0.4923, 0.4074], ["B", "2b", 0, 0.4982, 0.5], ["B", "4c", 0.0362, 0.7314, 0.1232], ["B", "4c", 0.146, 0.0108, 0.3152]], "relaxed_in": "r²SCAN", "starting_structure": "a calculated one from the Alexandria database"}, "values": {"unscreened_plasma_energy_of_free_electrons_eV": 2.57, "least_unscreened_plasma_energy_over_polarisations_eV": 1.8, "polarisation_of_plasmon_and_onset": "in the direction in which the crystal conducts best", "lowest_plasmon_eV": 16.19, "interband_onset_eV": null, "reflectance_percent": {"450 nm": 41, "550 nm": 42, "633 nm": 39, "650 nm": 40}, "permittivity_at_633_nm": {"ε1": 7.8, "ε2": 12}, "interband_ε2": {"0.5 eV": 20, "0.75 eV": 23, "1 eV": 18, "1.25 eV": 15, "1.5 eV": 12, "2 eV": 12, "3 eV": 12, "5 eV": 8.1}, "colour_CIELAB": {"L*": 70, "a*": -2, "b*": 0, "C*": 2}, "sunlight_absorbed_by_an_opaque_piece_percent": 56, "daylight_through_a_10_nm_film_percent": 32, "width_of_hyperbolic_range_eV": 0.0, "absorption_of_a_small_sphere_in_water_um2_per_um3": {"400 to 700 nm": 13, "700 to 1350 nm": 6.1}, "mean_interband_ε2_from_800_to_2500_nm": 17}, "ground_state": {"method": "r²SCAN", "program": "dft", "energy_above_hull_meV_per_atom": 21, "magnetic_order": "none"}, "notes_on_the_results": {"notes": ["The free electrons' plasma energy is 2.57 eV (3.1 along b, 2.6 at 17° from a and 1.8 at 50° from c). The plasmon is given for light polarised in the direction in which the crystal conducts best. That polarisation's ε₁ first rises through zero at 0.92 eV, but with an ε₂ of 19 that is too damped to count as a plasmon. The lowest zero that is sharp, or has little loss, is the plasmon at 16.19 eV.", "Up to 8 eV, the mean ε₂ of the transitions between bands has a local peak of 23 at 0.7 eV. For light polarised in the direction in which the crystal conducts best, the ε₂ of the transitions between bands is already over 1 at 0.3 eV, the lowest energy that is looked at, so no onset is given. A clear window, in which it stays under 1 just above the plasmon, is looked for only where the plasmon lies under 5 eV.", "At 633 nm, depending on the polarisation, the reflectance runs from 36 to 44%, a contrast of 8 points.", "The absorption of a small sphere of it in water has no strong, clear peak between 0.5 and 5 eV, but rises to 58 μm² per μm³ by 5 eV. The sphere's plasmon needs ε₁ near −3.5 and a small ε₂.", "From 4.05 eV to 5.51 eV, ε₁ is negative for one polarisation and positive for another, and that is the widest of several such stretches. But to count as hyperbolic it has to be larger in size than ε₂ in both, and no such range is 0.05 eV wide. Within that stretch it comes nearest at 4.58 eV, where ε is −2.1 + 9.8i at 3° from c and 2.0 + 9.4i nearly perpendicular to the bc plane."]}, "run_times": {"this_property": ["r²SCAN single point with independent-particle optics (10 atoms, 450 k-points, 112 bands, k·p interpolation between the k-points): 46 s on 16 vCPUs (AMD EPYC)."]}}